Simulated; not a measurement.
{"reaction": "Te(tBu)2 + NH3 → Te(tBu)(NH2) + isobutane", "what": "Exchange of tBu in bis(tert-butyl)tellurium with NH3, in the gas", "ligands": {"tBu": "tert-butyl", "NH2": "amido"}, "about": "Each species is calculated as one uncharged molecule in vacuum, in its lowest form found, whatever its form in a real solid, liquid or vapour. Molecules are chosen to fill series, and some have never been made.", "series": ["Exchange of X in TeX2 with NH3, in the gas", "Exchange of tBu in Te(tBu)2 with a co-reactant, in the gas"], "method": {"program": "The DFT code, in Gaussian basis sets, with all electrons and scalar relativity (X2C).", "structures": "Shapes, conformers and spins were searched with the learned potential OrbMol-v2. The lowest few of each spin were then relaxed in PBE0-D3(BJ), which also gave the harmonic vibrations. That used x2c-TZVPPall on C and H, and the energies' basis on other atoms.", "energies": "Single points on those structures, each with a search for lower electronic states, in x2c-TZVPPall (quadruple zeta from K on) with added diffuse functions, and with no counterpoise correction. Open shells are unrestricted, and so is a singlet where that lowers it. Each species has the spin that is lowest in ωB97M-V, which is the main method. ωB97M(2) is a double hybrid.", "CCSD(T)": "On restricted Hartree–Fock orbitals, in x2c-TZVPPall, plus MP2's change on going to x2c-QZVPPall with added diffuse functions. Hf to Hg instead have cc-pwCVTZ-PP and cc-pwCVQZ-PP, with core potentials. The valence is correlated, with any shells just under it, and the rest is frozen. It isn't extrapolated to a complete basis.", "thermal_terms": "An ideal gas at 1 bar, of rigid rotors with PBE0-D3(BJ)'s unscaled harmonic vibrations. The entropy of modes under about 100 cm⁻¹ is damped by Grimme's formula. Only one conformer counts, so entropies and free energies of floppy molecules are rough. All the methods share these terms, and the spin–orbit shift.", "charges_and_bond_orders": "Intrinsic charges and spin populations come from the DFT code's own form of intrinsic atomic orbitals, and bond orders are Wiberg–Mayer indices in similar orbitals.", "spin_orbit_coupling": "Its shift is that of self-consistent two-component PBE0, in a triple-zeta basis with spin–orbit core potentials on heavy atoms. A light degenerate radical has its first-order lowering instead, and a free F, Cl or Br atom has its hydride's shift plus that lowering (an atom's from the DFT code's built-in PBE atom)."}, "check_against_measurements": "This reaction counts as unchecked, as the check had too few cases like it. On 30 measured exchange enthalpies (nearly all the mean, per ligand, of replacing all of a centre's halides, methyls or hydrides with HF or water), ωB97M-V is off by a mean of 5 kJ/mol (11%), and passes the marks that were set beforehand.", "check_of_the_search": "Of 139 random reactions that were searched again, with 2.5 times the effort and other random starts, 0 of 263 species and 2 of 32 saddles came out over 4 kJ/mol lower. The largest fall in a barrier was 41 kJ/mol (13%). The reaction enthalpies moved by a mean of 0.1 kJ/mol (0.04%). That leaves out 1 whose repeat hadn't ended.", "products_less_reactants": {"enthalpy_at_298_K_kJ_per_mol": {"ωB97M-V": 9.9, "PBE0-D3(BJ)": 11.4, "r²SCAN-D4": 7.4, "ωB97M(2)": 12.7, "CCSD(T)": 17.0}, "agreement": "The 5 values agree on its sign. They span 10 kJ/mol, or 96% of ωB97M-V's.", "its_parts_kJ_per_mol": {"ωB97M-V electronic energy": 9.6, "spin–orbit shift": -0.2, "PBE0-D3(BJ) zero-point energy": 4.0, "heating to 298 K": -3.5}, "PBE0-D3(BJ)_entropy_at_298_K_J_per_mol_K": 27, "ωB97M-V_Gibbs_energy_at_1_bar_kJ_per_mol": {"298 K": 2, "500 K": -4, "700 K": -10}, "D3(BJ)_dispersion's_part_of_PBE0's_value_kJ_per_mol": 13.6}, "barrier": {"path": "One step, in the reactant's spin, in which one molecule of the co-reactant binds to the centre, and passes a hydrogen to the leaving ligand's donor atom. No other mechanism was searched, and one may be faster. Any complex of the two reactants isn't calculated here. Where a Lewis acid meets a base such as NH3 or H2O, the barrier from their complex can be higher by 100 kJ/mol or more.", "search": "It's the lowest found in 24 tries with the learned potential OrbMol-v2, refined in PBE0-D3(BJ). Only the potential's own saddle, which lies close by, was followed downhill to both sides.", "check_against_measurements": "This kind of step is unchecked, as the check had no such case. A check on 9 measured activation energies (of β-hydride elimination from alkyls of B, Al and Ga, and of the decay of SiH4, Si2H6 and GeH4) missed its marks, as only 5 gave a saddle in PBE0. With ωB97M-V added for such saddles, 9 of the same cases give one, and ωB97M-V is off by a mean of 10 kJ/mol (6.3%), and most on Si2H6, whose saddle lies under its products. Its changes between like molecules are 83% off, and too few are clear for a verdict.", "from_the_separate_reactants_to_the_saddle_without_tunnelling": {"enthalpy_at_298_K_kJ_per_mol": {"ωB97M-V": 241.6, "PBE0-D3(BJ)": 219.7, "r²SCAN-D4": 212.1, "ωB97M(2)": 244.6, "CCSD(T)": 244.2}, "agreement": "The 5 values agree on its sign. They span 33 kJ/mol, or 13% of ωB97M-V's.", "its_parts_kJ_per_mol": {"ωB97M-V electronic energy": 254.9, "spin–orbit shift": -1.2, "PBE0-D3(BJ) zero-point energy": -9.0, "heating to 298 K": -3.1}, "PBE0-D3(BJ)_entropy_at_298_K_J_per_mol_K": -142, "ωB97M-V_Gibbs_energy_at_1_bar_kJ_per_mol": {"298 K": 284, "500 K": 314, "700 K": 344}, "D3(BJ)_dispersion's_part_of_PBE0's_value_kJ_per_mol": -6.6}, "saddle_in_PBE0-D3(BJ)": {"imaginary_wavenumber_cm⁻¹": 1296, "breaking": [{"bond": "N–H", "length_Å": 1.172, "order": 0.56}, {"bond": "Te–C", "length_Å": 2.797, "order": 0.28}], "forming": [{"bond": "C–H", "length_Å": 1.579, "order": 0.26}, {"bond": "Te–N", "length_Å": 2.168, "order": 0.61}], "moving_hydrogen's_intrinsic_charge_e": 0.28, "centre's_intrinsic_charge_e": 0.42, "atoms_Å": "Te 0.000 0.000 0.000; C -3.079 -0.245 0.356; C -2.042 0.839 0.124; C -2.224 1.450 -1.257; C -2.141 1.916 1.189; H -2.980 -0.700 1.344; H -3.008 -1.038 -0.391; H -4.089 0.181 0.300; H -2.148 0.699 -2.047; H -1.485 2.231 -1.456; H -3.216 1.910 -1.336; H -1.387 2.692 1.049; H -2.025 1.507 2.195; H -3.129 2.394 1.151; C 2.161 -2.822 1.299; C 2.248 -1.335 0.993; C 3.079 -0.609 2.038; C 2.867 -1.137 -0.373; H 1.539 -3.344 0.567; H 3.156 -3.293 1.274; H 1.745 -3.020 2.292; H 4.116 -0.981 2.054; H 3.124 0.465 1.836; H 2.683 -0.741 3.051; H 2.298 -1.643 -1.159; H 2.941 -0.079 -0.643; H 3.888 -1.547 -0.401; N -0.191 -0.695 2.044; H 0.885 -1.042 1.735; H -0.258 0.022 2.758; H -0.880 -1.420 2.210"}}, "rates": {"method": "Transition-state theory for this one path, with no tunnelling or recrossing, for a free precursor molecule in 100 Pa of the co-reactant. It's capped where the step or its reverse would outrun the collisions of hard spheres 5 Å across. Where the two bind by over about 90 kJ/mol, most of the precursor can be held as their complex, and reacts more slowly than this. It's the forward rate alone, in the high-pressure limit, so a small molecule at a reactor's pressure can be far slower, and a surface far faster. The rates aren't checked against measurements, and an error of 10 kJ/mol changes one 8-fold at 300 °C. The methods share their entropies, whose error can be tenfold too, and isn't in the spread.", "200 °C": {"log10_of_the_rate_per_s": {"ωB97M-V": -24.2, "PBE0-D3(BJ)": -21.8, "r²SCAN-D4": -21.0, "ωB97M(2)": -24.6, "CCSD(T)": -24.5}, "spread_across_methods_in_powers_of_ten": 3.6, "in_ωB97M-V": {"set_by": "the saddle", "ΔH_kJ_per_mol": 242, "log10_of_the_prefactor_of_exp(−ΔH/RT)_per_s": 2.5}}, "300 °C": {"log10_of_the_rate_per_s": {"ωB97M-V": -19.5, "PBE0-D3(BJ)": -17.6, "r²SCAN-D4": -16.9, "ωB97M(2)": -19.8, "CCSD(T)": -19.8}, "spread_across_methods_in_powers_of_ten": 3.0, "in_ωB97M-V": {"set_by": "the saddle", "ΔH_kJ_per_mol": 243, "log10_of_the_prefactor_of_exp(−ΔH/RT)_per_s": 2.6}}, "400 °C": {"log10_of_the_rate_per_s": {"ωB97M-V": -16.2, "PBE0-D3(BJ)": -14.5, "r²SCAN-D4": -14.0, "ωB97M(2)": -16.5, "CCSD(T)": -16.4}, "spread_across_methods_in_powers_of_ten": 2.5, "in_ωB97M-V": {"set_by": "the saddle", "ΔH_kJ_per_mol": 244, "log10_of_the_prefactor_of_exp(−ΔH/RT)_per_s": 2.7}}}, "species": [{"species": "Te(tBu)2", "name": "bis(tert-butyl)tellurium", "formula": "C8H18Te", "spin": "singlet", "starts_relaxed": {"by the learned potential": 32, "by DFT, until clearly higher": 1}, "in_PBE0-D3(BJ)": {"bonds_to_the_centre": [{"ligand": "tBu", "count": 2, "distances_Å": {"Te–C": 2.193}, "bond_order": 0.91, "relaxed_force_constant_N_per_m": 172, "ligand's_intrinsic_charge_e": -0.08}], "angles_degrees": {"C–Te–C": [105]}, "centre's_charge_e": {"intrinsic": 0.17, "Bader": 0.31}, "dipole_moment_D": 1.53, "highest_filled_level_eV": -5.56, "orbital_gap_eV": 5.3, "zero_point_energy_kJ_per_mol": 637.7, "entropy_at_298_K_J_per_mol_K": 459, "strongest_harmonic_infrared_bands_[cm⁻¹,km/mol]": [[1171, 118], [1393, 53], [3023, 251], [3099, 71], [3108, 39]], "atoms_Å": "Te 0.000 0.000 0.000; C -2.424 0.048 1.897; C -1.501 1.042 1.213; C -2.281 1.851 0.188; C -0.855 1.969 2.226; H -1.896 -0.575 2.618; H -2.905 -0.611 1.173; H -3.208 0.592 2.438; H -2.724 1.214 -0.581; H -1.651 2.595 -0.303; H -3.100 2.378 0.691; H -0.170 2.671 1.749; H -0.308 1.421 2.993; H -1.636 2.548 2.734; C 0.814 -1.447 2.610; C 1.478 -0.756 1.434; C 2.391 0.364 1.905; C 2.274 -1.764 0.617; H 0.136 -2.236 2.283; H 1.586 -1.902 3.243; H 0.255 -0.749 3.234; H 3.165 -0.051 2.562; H 2.885 0.853 1.065; H 1.852 1.125 2.468; H 1.651 -2.596 0.286; H 2.730 -1.303 -0.262; H 3.084 -2.169 1.234"}}, {"species": "NH3", "name": "ammonia", "formula": "H3N", "smiles": "N", "spin": "singlet"}, {"species": "Te(tBu)(NH2)", "name": "amido(tert-butyl)tellurium", "formula": "C4H11NTe", "spin": "singlet", "starts_relaxed": {"by the learned potential": 32, "by DFT, until clearly higher": 2}, "in_PBE0-D3(BJ)": {"bonds_to_the_centre": [{"ligand": "tBu", "count": 1, "distances_Å": {"Te–C": 2.18}, "bond_order": 0.88, "relaxed_force_constant_N_per_m": 176, "ligand's_intrinsic_charge_e": -0.09}, {"ligand": "NH2", "count": 1, "distances_Å": {"Te–N": 2.031}, "bond_order": 0.94, "relaxed_force_constant_N_per_m": 245, "ligand's_intrinsic_charge_e": -0.28}], "angles_degrees": {"C–Te–N": [94]}, "centre's_charge_e": {"intrinsic": 0.38, "Bader": 0.58}, "dipole_moment_D": 0.42, "highest_filled_level_eV": -5.79, "orbital_gap_eV": 4.89, "zero_point_energy_kJ_per_mol": 386.9, "entropy_at_298_K_J_per_mol_K": 386, "strongest_harmonic_infrared_bands_[cm⁻¹,km/mol]": [[550, 51], [1183, 59], [3021, 67], [3027, 55], [3098, 48]], "atoms_Å": "Te 0.000 0.000 0.000; C 0.378 -1.802 -2.408; C -0.609 -1.669 -1.264; C -1.996 -1.310 -1.767; C -0.631 -2.934 -0.428; H 0.105 -2.662 -3.031; H 1.390 -1.970 -2.034; H 0.385 -0.912 -3.039; H -2.707 -1.193 -0.945; H -2.369 -2.110 -2.415; H -1.989 -0.388 -2.353; H -0.900 -3.788 -1.061; H -1.359 -2.867 0.382; H 0.351 -3.134 0.003; N 1.805 -0.809 0.461; H 1.888 -0.940 1.460; H 2.553 -0.200 0.158"}}, {"species": "isobutane", "name": "isobutane", "formula": "C4H10", "smiles": "CC(C)C", "spin": "singlet"}], "run_times": ["search over shapes, conformers and spins, with the learned potential OrbMol-v2, 4 runs (4 to 27 atoms): 11 to 121 s each on 4 vCPUs (AMD EPYC).", "PBE0-D3(BJ) relaxations and vibrations, in the DFT code (27 atoms): 201 s on 16 vCPUs (AMD EPYC).", "single points in four functionals, with PBE0's charges and bond orders, in the DFT code, 2 runs (27 to 31 atoms): 140 to 292 s each on 16 vCPUs (AMD EPYC).", "PBE0-D3(BJ) relaxations and vibrations, in the DFT code, 2 runs (4 to 14 atoms): 7 to 44 s each on 4 vCPUs (AMD EPYC).", "single points in four functionals, with PBE0's charges and bond orders, in the DFT code, 2 runs (4 to 14 atoms): 15 to 52 s each on 4 vCPUs (AMD EPYC).", "PBE0-D3(BJ) relaxations and vibrations, in the DFT code (17 atoms): 200 s on 8 vCPUs (AMD EPYC).", "single points in four functionals, with PBE0's charges and bond orders, in the DFT code (17 atoms): 151 s on 8 vCPUs (AMD EPYC).", "PBE0 single points without and with spin–orbit coupling, in the DFT code, 2 runs (27 to 31 atoms): 26 to 38 s each on 8 vCPUs (AMD EPYC).", "CCSD(T) in a triple-zeta basis, and MP2 in a quadruple-zeta one, in the DFT code (27 atoms): 28 s on one H200.", "PBE0 single points without and with spin–orbit coupling, in the DFT code, 3 runs (4 to 17 atoms): 3 to 24 s each on 4 vCPUs (AMD EPYC).", "CCSD(T) in a triple-zeta basis, and MP2 in a quadruple-zeta one, in the DFT code (4 atoms): 3 s on 4 vCPUs (AMD EPYC).", "CCSD(T) in a triple-zeta basis, and MP2 in a quadruple-zeta one, in the DFT code, 2 runs (14 to 17 atoms): 26 to 197 s each on 16 vCPUs (AMD EPYC).", "search for the saddle point, with the learned potential OrbMol-v2 (31 atoms): 709 s on 4 vCPUs (AMD EPYC).", "PBE0-D3(BJ) saddle search and vibrations, in the DFT code (31 atoms): 184 s on 16 vCPUs (AMD EPYC).", "CCSD(T) in a triple-zeta basis, and MP2 in a quadruple-zeta one, in the DFT code (31 atoms): 54 s on one H100."]}